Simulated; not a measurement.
{"material": "amorphous Zr₅₆La₃₆Hf₈ oxide", "family": "amorphous high-κ oxides", "design": {"base": "Zr", "second": "Hf", "second_percent": 8, "third": "La", "third_percent": 36, "fourth": null, "fourth_percent": 0, "nitrogen": 0}, "nominal_atomic_percent": {"Hf": 2.84, "La": 12.77, "O": 64.54, "Zr": 19.86}, "method": "One cell of this glass, which learned potentials quenched from the melt and DFT then relaxed. One cell's values scatter about the glass's. Springs kept the hot anions from pairing. So fast a quench leaves more disorder than a real glass has, and the composition may really crystallise or unmix. VASP then calculated the cells in r²SCAN+rVV10 at one k-point, without spin. A cell counts as relaxed if no force is over 0.15 eV/Å. A learned potential proposes how the ions follow a strain or a field, and directions in which it slides are pinned. That can leave one cell's modulus a fifth too high. The moduli are Voigt's averages, an upper bound. Neighbours are counted within 1.32 times the cation's usual distance to its three nearest anions, and their means are over the cations. The mean bond length averages each kind of bond's median. The formation energy is from the elements' crystals and molecules, whose runs had their own cutoff and k-meshes, with no correction. The electrons' responses are plain r²SCAN's. The spectrum is of independent electrons on a finer mesh, with the empty bands raised by HSE06's shift. Tauc's line is fitted where α is 30,000 to 200,000 per cm, and no gap is given where it ends well below the cells' lowest transitions. The index is at 633 nm, from ε∞ in a finite field, with that spectrum's dispersion.", "check_against_measurements": {"summary": "Against measurements on dense films and bulk glasses of oxides and oxynitrides, this method's mean error, and its root-mean-square error in a change, were: density 1% low and 5% (45 cases); Young's modulus 18% low and 21% (29 cases); index 1% high and 3% (34 cases); dielectric constant κ 3% low and 37% (76 cases); Tauc gap 13% low and 23% (31 cases, and 1 with no value). Over amorphous materials of all sorts, they were 1% high and 2% for 50 bond lengths, and 1% high and 13% for 53 coordination numbers. No formation energy or thermal conductivity was compared.", "properties": {"density": {"bar": "met", "least_change_taken_as_resolved": "12%"}, "Young's modulus": {"bar": "missed, with an error in a change of 21% (23% among films), against a bar of 11% and 64% for predicting no change", "least_change_taken_as_resolved": "26%"}, "refractive index": {"bar": "missed, with an error in a change of 4.1% among films, against a bar of 3.5% and 19% for predicting no change", "least_change_taken_as_resolved": "7%"}, "dielectric constant κ": {"bar": "missed, with an error in a change of 37% (45% among films), against a bar of 15% and 90% for predicting no change", "least_change_taken_as_resolved": "57%"}, "Tauc gap": {"bar": "missed, with an error in a change of 23%, against a bar of 9% and 39% for predicting no change", "least_change_taken_as_resolved": "26%"}, "mean bond length": {"bar": "missed, with an error in a change of 2.7% among films, against a bar of 2% and 22% for predicting no change", "least_change_taken_as_resolved": "4%"}, "mean coordination number": {"bar": "missed, with an error in a change of 13% (15% among films), against a bar of 10% and 69% for predicting no change", "least_change_taken_as_resolved": "17%"}}}, "known_limit": "In the comparison with measurements, five of nine films with much La or Zr had a calculated κ of 1.6 to 1.8 times the measured one, though two of LaLuO₃ had a third too little. So a rise in κ that comes from adding either may not be real.", "atoms_in_the_cell": {"Hf": 2, "La": 14, "O": 65, "Zr": 20}, "density_g_per_cm3": 6.121, "youngs_modulus_gpa": 117.271, "mean_coordination": 6.833, "mean_bond_length_angstrom": 2.28, "formation_energy_ev_per_atom": -3.749, "static_dielectric_constant": 23.377, "refractive_index": 2.135, "tauc_gap_ev": 5.252, "bulk_modulus_gpa": 94.069, "shear_modulus_gpa": 45.376, "electronic_dielectric_constant": 4.412, "hse06_gap_between_levels_at_gamma_ev": 5.009, "failures": [], "structure_from_the_learned_potential": {"cubic_cell_side_angstrom": 11.186, "positions_angstrom": {"Hf": [[1.011, 8.993, 2.58], [4.057, 1.975, 5.292]], "La": [[0.21, 2.748, 0.697], [0.194, 1.138, 4.699], [2.743, 9.595, 5.544], [7.998, 4.844, 0.17], [4.247, 7.352, 2.512], [5.914, 10.657, 3.854], [8.065, 7.984, 2.415], [2.871, 1.431, 9.362], [8.385, 5.088, 7.369], [4.913, 2.829, 1.238], [8.619, 8.15, 9.461], [5.451, 10.258, 8.027], [2.498, 9.017, 10.666], [10.203, 10.794, 10.971]], "O": [[10.038, 6.568, 10.784], [9.781, 0.808, 1.701], [6.838, 3.936, 8.762], [1.476, 5.118, 4.934], [7.463, 8.784, 4.653], [0.224, 4.615, 2.642], [9.414, 0.214, 5.401], [4.323, 0.111, 5.953], [10.388, 8.332, 2.094], [5.222, 4.888, 0.266], [5.723, 8.795, 10.045], [4.298, 5.548, 9.115], [5.699, 2.929, 6.071], [8.515, 2.26, 7.621], [9.401, 10.013, 8.088], [11.068, 2.702, 6.577], [5.171, 2.069, 8.911], [1.444, 10.647, 3.752], [9.502, 2.414, 3.906], [1.075, 3.674, 8.718], [7.067, 2.639, 0.224], [3.046, 5.14, 1.953], [3.312, 10.342, 8.938], [1.086, 10.503, 1.018], [4.367, 3.616, 3.824], [6.981, 1.586, 3.952], [9.782, 4.199, 9.279], [7.168, 8.482, 7.233], [7.29, 4.013, 2.793], [4.063, 0.934, 3.438], [3.517, 5.002, 6.73], [1.038, 10.976, 6.727], [3.061, 3.248, 10.967], [1.624, 8.133, 7.03], [0.856, 4.982, 0.03], [9.394, 3.462, 1.441], [6.773, 0.058, 9.727], [6.204, 5.578, 6.411], [4.68, 8.613, 4.592], [7.053, 0.016, 6.283], [6.671, 0.51, 1.66], [1.037, 5.731, 7.282], [3.907, 7.203, 0.181], [4.415, 7.948, 7.138], [9.157, 5.96, 2.176], [1.525, 7.458, 1.339], [10.371, 8.666, 5.946], [2.136, 2.591, 4.946], [3.123, 9.407, 2.188], [0.526, 1.254, 9.812], [1.994, 6.645, 9.582], [1.738, 2.185, 2.345], [9.87, 5.85, 5.012], [8.054, 3.942, 5.278], [10.038, 6.801, 8.058], [6.951, 6.877, 0.696], [1.387, 7.851, 4.236], [7.341, 6.35, 9.252], [3.856, 0.542, 0.457], [3.27, 2.558, 7.223], [8.228, 9.473, 0.351], [9.222, 1.614, 10.064], [6.053, 6.377, 3.929], [5.915, 9.096, 1.992], [0.349, 9.219, 9.661]], "Zr": [[0.115, 5.645, 9.244], [5.657, 6.751, 10.359], [11.042, 6.326, 1.341], [8.175, 1.881, 2.134], [7.285, 2.005, 9.432], [6.384, 10.197, 0.32], [0.17, 9.506, 7.673], [3.013, 6.617, 7.758], [5.029, 3.862, 7.848], [9.349, 4.44, 3.557], [0.261, 6.867, 5.667], [2.117, 4.067, 3.367], [10.488, 2.398, 8.569], [8.099, 1.766, 5.617], [6.171, 4.412, 4.495], [2.715, 0.272, 2.062], [5.988, 7.54, 5.749], [1.658, 3.813, 6.671], [8.53, 9.711, 6.194], [3.013, 5.263, 11.038]]}}, "structure_relaxed_by_dft": {"cubic_cell_side_angstrom": 11.191, "positions_angstrom": {"Hf": [[1.018, 8.984, 2.598], [4.062, 1.986, 5.287]], "La": [[0.235, 2.767, 0.679], [0.186, 1.136, 4.696], [2.752, 9.591, 5.559], [7.986, 4.844, 0.163], [4.268, 7.361, 2.507], [5.912, 10.666, 3.854], [8.061, 7.978, 2.417], [2.873, 1.437, 9.357], [8.373, 5.082, 7.384], [4.915, 2.831, 1.243], [8.634, 8.145, 9.461], [5.447, 10.27, 8.023], [2.511, 9.046, 10.673], [10.218, 10.799, 10.994]], "O": [[10.053, 6.58, 10.782], [9.781, 0.805, 1.721], [6.828, 3.936, 8.799], [1.458, 5.11, 4.948], [7.479, 8.794, 4.644], [0.228, 4.625, 2.645], [9.408, 0.205, 5.381], [4.332, 0.115, 5.922], [10.397, 8.319, 2.13], [5.233, 4.896, 0.255], [5.701, 8.8, 10.048], [4.3, 5.542, 9.116], [5.708, 2.933, 6.073], [8.512, 2.274, 7.626], [9.406, 10.024, 8.096], [11.068, 2.704, 6.586], [5.179, 2.048, 8.893], [1.453, 10.652, 3.762], [9.51, 2.423, 3.91], [1.07, 3.671, 8.732], [7.07, 2.627, 0.228], [3.058, 5.144, 1.963], [3.296, 10.356, 8.91], [1.096, 10.486, 1.029], [4.368, 3.619, 3.829], [6.978, 1.602, 3.957], [9.78, 4.199, 9.292], [7.171, 8.485, 7.232], [7.295, 4.003, 2.785], [4.084, 0.963, 3.409], [3.519, 5.008, 6.728], [1.036, 10.997, 6.721], [3.047, 3.244, 10.98], [1.618, 8.143, 7.05], [0.857, 4.99, 0.032], [9.413, 3.457, 1.419], [6.765, 0.049, 9.733], [6.193, 5.576, 6.413], [4.688, 8.613, 4.6], [7.054, 0.022, 6.289], [6.681, 0.507, 1.658], [1.048, 5.735, 7.297], [3.909, 7.21, 0.173], [4.416, 7.953, 7.136], [9.146, 5.952, 2.163], [1.535, 7.461, 1.347], [10.373, 8.673, 5.969], [2.137, 2.595, 4.955], [3.132, 9.412, 2.227], [0.533, 1.255, 9.822], [1.998, 6.648, 9.592], [1.738, 2.182, 2.352], [9.871, 5.864, 4.995], [8.057, 3.95, 5.279], [10.041, 6.774, 8.038], [6.944, 6.885, 0.677], [1.395, 7.855, 4.262], [7.339, 6.355, 9.238], [3.854, 0.494, 0.444], [3.278, 2.569, 7.222], [8.23, 9.476, 0.343], [9.225, 1.592, 10.056], [6.069, 6.381, 3.925], [5.924, 9.103, 1.996], [0.351, 9.221, 9.674]], "Zr": [[0.116, 5.644, 9.252], [5.654, 6.752, 10.342], [11.039, 6.339, 1.346], [8.181, 1.894, 2.136], [7.282, 1.999, 9.435], [6.38, 10.203, 0.314], [0.179, 9.529, 7.686], [3.012, 6.623, 7.765], [5.029, 3.866, 7.848], [9.355, 4.448, 3.559], [0.254, 6.873, 5.685], [2.117, 4.068, 3.377], [10.49, 2.398, 8.579], [8.098, 1.768, 5.623], [6.18, 4.416, 4.494], [2.72, 0.269, 2.072], [5.998, 7.545, 5.751], [1.656, 3.815, 6.679], [8.54, 9.718, 6.196], [3.008, 5.273, 11.059]]}}, "run_times": ["melt and quench on the learned potential PET-MAD-S 1.6 (with VASP's single points, to correct its pressure), 6 runs (96 to 104 atoms): 6,979 to 11,351 s each on 4 vCPUs (AMD EPYC).", "r²SCAN+rVV10 relaxation in VASP, 6 runs (96 to 104 atoms): 414 to 982 s each on 16 vCPUs (AMD EPYC, Intel Xeon).", "r²SCAN response to a field in VASP, 4 runs (99 to 104 atoms): 2,636 to 5,887 s each on 16 vCPUs (AMD EPYC).", "r²SCAN+rVV10 force constants in VASP, 4 runs (99 to 104 atoms): 734 to 1,305 s each on 16 vCPUs (AMD EPYC).", "r²SCAN+rVV10 elastic constants in VASP, 5 runs (99 to 104 atoms): 1,178 to 2,283 s each on 16 vCPUs (AMD EPYC, Intel Xeon).", "HSE06 levels in VASP, 4 runs (99 to 104 atoms): 374 to 587 s each on 16 vCPUs (AMD EPYC, Intel Xeon).", "r²SCAN optical spectrum in VASP, 4 runs (99 to 104 atoms): 1,081 to 1,777 s each on 16 vCPUs (AMD EPYC, Intel Xeon).", "r²SCAN response to a field in VASP (again, by damped steps, as the Born charges had missed their sum rule) (101 atoms): 7,551 s on 16 vCPUs (AMD EPYC).", "r²SCAN+rVV10 elastic constants in VASP, with no result: 1,789 s on 16 vCPUs (AMD EPYC)."]}